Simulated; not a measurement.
{"material": "amorphous SiO₂/largely crystalline HfO₂ with an oxide layer of 75% Dy and 25% Sn", "family": "dipole layers between amorphous silica and largely crystalline hafnia", "design": {"dopant": "Dy", "codopant": "Sn", "share": 25}, "added_cations_1e14_per_cm2": {"Dy": 5.44, "Sn": 1.81}, "method": "Learned potentials made this structure. NEP89 quenched the two films, and PET-MAD relaxed them, and then, with every mass set to 25 u, melted the middle of the stack at 5000 K, held it at 3200 K for 4.5 ps, cooled it to 1400 K in 9 ps and then to 100 K, and relaxed it. r²SCAN in our DFT code at 500 eV (PAW, Γ point, dipole correction) then relaxed it for up to 12 steps, towards 0.12 eV/Å. Atoms tagged 0 stayed where the potentials put them, and those tagged 2 moved as one body. The undoped stacks' and crystalline oxides' values were calculated beforehand in our DFT code, with the same PAW files. A threshold shift is the vacuum step of a blank, which is the same stack with a layer of HfO₂, less this stack's. The learned potential is poor for open 4f shells, so it melted Y in place of Dy, and only the DFT relaxation tells the two apart. There Dy is trivalent, with its 4f electrons held in the core, so their levels are left out of the gap.", "check_against_measurements": "This method missed its check: for six elements, differences between mean shifts were 0.32 V off, where 0.25 was allowed and predicting no change gives 0.44. That supports a large change's direction, and not its size. The other quantities are unchecked. Measured with Dy alone, in other stacks: about −0.25 V from a 1 nm cap, of which an unknown share reached the interface (Van Elshocht et al., Journal of Vacuum Science and Technology B 27, 209, 2009). No measured shift was compared for Sn.", "limits": "There is no silicon channel, gate metal or fixed charge, and the layer was put at the interface by hand. The potentials have no explicit long-range electrostatics. PET-MAD's energies favour large dipoles more than r²SCAN's do, so it probably exaggerates differences between layers. The slab's free faces can set its gap. The melt's height is fixed by an assumed volume for each oxide, which the added thickness mostly repeats.", "note": "This is one small glass. Its step scatters from glass to glass by 0.6 to 1.2 V, depending on the layer, so only the mean of many is a prediction. A state's shares are as our DFT code divides it among the atoms, and another division would give other shares.", "caution": "Some of these results are doubtful; see the notes after them.", "zero_of_the_shifts": "The blank only adds HfO₂ to HfO₂, which should shift nothing, yet its vacuum step lies 0.26 ± 0.05 V from that of the stack with no layer, for an unknown cause. So the zero of these shifts is unsure by about that much, and those from the blank were mostly more negative than the measured ones. This layer's mean shift is negative from the blank and positive from the stack with no layer, so the calculation doesn't show which way it moves a threshold.", "threshold_shift_of_all_cells_V": {"mean": -0.245, "standard_error": 0.073, "cells": 123, "mean_from_the_stack_with_no_layer": 0.01}, "r2SCAN": {"vacuum_step_hafnia_less_silica_eV": -1.187, "slab_gap_eV": 3.904, "highest_filled_state_shares": {"O": 0.95, "Si": 0.01, "Hf": 0.02, "Dy": 0.03, "Sn": 0.0}, "lowest_empty_state_shares": {"O": 0.53, "Si": 0.01, "Hf": 0.21, "Dy": 0.03, "Sn": 0.23}, "threshold_shift_V": -0.089, "largest_force_left_eV_per_angstrom": 0.116, "dopants": {"Dy": {"effective_coordination_number": 5.53, "oxygen_bond_angstrom": 2.277, "share_of_its_oxygens_on_Si": 0.44, "share_of_its_oxygens_on_Hf": 0.59}, "Sn": {"effective_coordination_number": 4.27, "oxygen_bond_angstrom": 1.982, "share_of_its_oxygens_on_Si": 0.33, "share_of_its_oxygens_on_Hf": 0.67}}, "Si_O_Si_bridges": 40, "oxygens_on_one_Si": 16, "O_O_bonds": 0}, "structure_from_the_learned_potentials": {"cell_angstrom": [10.5, 10.5, 29.0], "elements": "O O O O O O Si O Si Si Si O O O O O Si Si Si O O O O O O Si Si Si O O O Si O O O O Si O O O O Si O O O O Si Si O O Si Si O O Si O O O O O Si Si Si Si O O O Si O O O Si O O Hf O O Hf Hf Hf O O O Hf O O O O Hf O O O Hf O O Hf O O O O Hf O Hf O O Hf O O O O O O Hf Hf Hf O Hf Hf O O O Hf Hf O Hf O O O Hf O Hf O O O O O O O O Hf Hf O O Hf O Dy O O O Dy O O Dy O Sn Dy Dy O O Dy Sn O O O O", "tags": "010001100100101110101101100111011110100001101111011100001100000110101010222211121121122122122121222111221222211122111111122211121211212121222211111111111111111111111", "positions_angstrom": [[2.609, 7.785, 8.1], [8.966, 6.142, 11.819], [5.663, 5.964, 8.317], [4.306, 8.141, 6.152], [8.296, 1.01, 5.988], [8.733, 8.608, 11.086], [8.829, 3.488, 15.616], [8.242, 5.737, 7.312], [5.286, 4.387, 8.251], [9.099, 4.521, 11.328], [10.488, 8.053, 6.266], [6.395, 3.799, 7.241], [3.562, 2.122, 12.263], [2.153, 3.563, 5.532], [5.385, 3.882, 9.799], [1.175, 9.832, 9.337], [4.294, 3.076, 13.515], [8.825, 5.439, 5.826], [1.271, 8.229, 8.953], [3.838, 4.085, 7.589], [4.511, 0.993, 9.88], [3.231, 7.715, 12.062], [0.274, 1.742, 5.822], [7.523, 4.144, 11.377], [4.755, 10.247, 12.155], [6.728, 1.001, 6.319], [0.624, 3.317, 6.066], [0.378, 9.382, 14.184], [7.719, 6.781, 9.612], [9.466, 0.475, 10.534], [6.477, 1.127, 7.947], [5.698, 0.26, 9.052], [10.138, 3.913, 12.381], [6.87, 10.148, 10.003], [5.303, 2.32, 14.448], [6.797, 8.0, 7.336], [0.599, 3.621, 9.247], [1.538, 8.068, 5.748], [9.853, 0.628, 8.016], [2.889, 5.972, 6.077], [6.051, 10.086, 5.895], [1.65, 7.434, 11.964], [0.826, 2.022, 9.661], [4.785, 4.361, 5.172], [0.719, 8.46, 12.862], [6.05, 2.052, 11.576], [4.675, 1.183, 11.485], [0.129, 0.586, 9.408], [9.567, 6.902, 5.528], [1.748, 4.363, 10.066], [8.174, 10.119, 10.978], [7.913, 7.227, 11.138], [9.976, 4.324, 5.496], [4.895, 9.647, 8.216], [7.15, 6.618, 8.129], [6.222, 2.207, 5.335], [1.322, 6.033, 12.724], [1.201, 7.481, 10.394], [7.487, 4.775, 5.063], [0.604, 3.731, 7.62], [3.409, 4.463, 6.055], [5.507, 8.925, 6.898], [6.265, 3.812, 5.621], [6.007, 3.65, 11.29], [8.421, 2.808, 14.169], [0.049, 7.833, 7.918], [8.847, 5.117, 15.399], [2.859, 7.511, 6.516], [9.638, 4.177, 9.82], [9.984, 9.557, 5.917], [7.611, 0.115, 15.369], [9.77, 0.587, 6.409], [8.88, 3.615, 21.923], [1.887, 8.866, 21.93], [7.13, 10.28, 22.409], [3.63, 1.22, 23.937], [0.215, 4.789, 20.261], [5.306, 8.058, 16.42], [1.782, 8.5, 19.91], [5.382, 2.367, 23.511], [1.995, 7.095, 18.425], [9.244, 10.253, 17.626], [3.636, 8.912, 23.888], [2.182, 8.131, 16.647], [0.745, 6.817, 16.078], [1.883, 6.144, 22.121], [7.133, 6.471, 23.933], [10.308, 2.287, 19.757], [7.132, 5.03, 22.407], [1.883, 3.617, 21.926], [2.076, 4.47, 18.0], [5.385, 3.613, 21.924], [3.631, 10.279, 22.412], [10.344, 2.986, 16.0], [8.882, 8.864, 21.927], [4.941, 8.408, 12.678], [0.133, 6.471, 23.935], [5.38, 0.893, 22.123], [7.132, 1.222, 23.933], [3.417, 2.177, 19.905], [3.405, 0.679, 18.309], [5.565, 7.045, 18.375], [8.881, 2.368, 23.508], [3.633, 3.662, 23.882], [10.478, 0.396, 13.793], [1.884, 7.616, 23.513], [1.882, 0.894, 22.122], [0.131, 1.222, 23.935], [3.634, 6.469, 23.933], [3.437, 4.743, 20.274], [1.586, 9.668, 18.145], [5.228, 4.389, 18.286], [0.132, 10.281, 22.411], [3.632, 5.03, 22.407], [8.857, 3.684, 19.837], [1.643, 9.362, 15.169], [8.484, 7.482, 20.129], [3.782, 5.912, 18.636], [7.613, 5.577, 20.154], [6.447, 9.518, 17.255], [7.493, 3.176, 16.552], [5.383, 7.616, 23.509], [1.882, 2.367, 23.511], [0.131, 8.912, 23.886], [5.153, 8.732, 19.587], [3.715, 7.421, 20.102], [8.65, 7.359, 18.084], [8.882, 0.891, 22.12], [1.763, 3.405, 19.746], [5.38, 8.865, 21.924], [8.233, 8.94, 16.57], [7.097, 8.931, 20.106], [5.383, 6.142, 22.118], [10.497, 7.483, 19.974], [7.13, 8.913, 23.883], [5.35, 1.28, 18.516], [7.132, 3.664, 23.885], [3.573, 9.988, 20.193], [0.129, 3.664, 23.882], [0.132, 5.032, 22.408], [8.883, 7.616, 23.512], [8.883, 6.143, 22.121], [0.338, 10.072, 20.353], [0.099, 0.57, 18.702], [7.172, 2.725, 19.968], [1.761, 3.953, 12.136], [3.986, 9.188, 17.686], [7.048, 7.216, 15.996], [4.812, 8.574, 14.576], [6.026, 1.474, 16.347], [3.635, 1.511, 16.516], [7.678, 0.062, 12.432], [0.119, 6.014, 18.098], [2.917, 3.66, 14.177], [5.255, 2.957, 19.733], [7.19, 5.449, 17.466], [10.056, 6.401, 14.202], [9.059, 4.543, 18.093], [9.549, 8.592, 14.816], [2.018, 3.004, 16.237], [8.588, 0.923, 13.897], [4.998, 4.215, 12.478], [3.687, 6.763, 16.532], [1.641, 1.821, 18.165], [6.537, 7.424, 11.957]]}, "structure_after_r2SCAN": {"cell_angstrom": [10.5, 10.5, 29.0], "elements": "O O O O O O Si O Si Si Si O O O O O Si Si Si O O O O O O Si Si Si O O O Si O O O O Si O O O O Si O O O O Si Si O O Si Si O O Si O O O O O Si Si Si Si O O O Si O O O Si O O Hf O O Hf Hf Hf O O O Hf O O O O Hf O O O Hf O O Hf O O O O Hf O Hf O O Hf O O O O O O Hf Hf Hf O Hf Hf O O O Hf Hf O Hf O O O Hf O Hf O O O O O O O O Hf Hf O O Hf O Dy O O O Dy O O Dy O Sn Dy Dy O O Dy Sn O O O O", "tags": "010001100100101110101101100111011110100001101111011100001100000110101010222211121121122122122121222111221222211122111111122211121211212121222211111111111111111111111", "positions_angstrom": [[2.609, 7.785, 8.1], [9.119, 6.158, 11.756], [5.663, 5.964, 8.317], [4.306, 8.141, 6.152], [8.296, 1.01, 5.988], [8.896, 8.592, 10.896], [9.231, 3.147, 15.415], [8.242, 5.737, 7.312], [5.286, 4.387, 8.251], [9.234, 4.533, 11.323], [10.488, 8.053, 6.266], [6.395, 3.799, 7.241], [3.753, 2.132, 12.273], [2.153, 3.563, 5.532], [5.48, 3.832, 9.762], [1.146, 9.784, 9.374], [4.491, 3.18, 13.45], [8.825, 5.439, 5.826], [1.272, 8.199, 8.943], [3.838, 4.085, 7.589], [4.59, 0.932, 9.953], [3.447, 7.702, 11.777], [0.274, 1.742, 5.822], [7.665, 4.149, 11.328], [4.924, 10.269, 12.292], [6.728, 1.001, 6.319], [0.624, 3.317, 6.066], [0.658, 9.129, 14.072], [7.744, 6.725, 9.6], [9.472, 0.54, 10.527], [6.477, 1.127, 7.947], [5.735, 0.23, 9.052], [10.268, 4.032, 12.449], [6.924, 10.086, 9.958], [5.549, 2.529, 14.399], [6.797, 8.0, 7.336], [0.717, 3.576, 9.231], [1.538, 8.068, 5.748], [9.853, 0.628, 8.016], [2.889, 5.972, 6.077], [6.051, 10.086, 5.895], [1.893, 7.284, 11.801], [0.904, 1.974, 9.646], [4.785, 4.361, 5.172], [0.95, 8.243, 12.73], [6.223, 2.044, 11.547], [4.854, 1.16, 11.536], [0.142, 0.569, 9.402], [9.567, 6.902, 5.528], [1.917, 4.262, 10.018], [8.242, 10.071, 10.914], [8.062, 7.228, 11.082], [9.976, 4.324, 5.496], [4.895, 9.647, 8.216], [7.15, 6.618, 8.129], [6.222, 2.207, 5.335], [1.687, 5.878, 12.572], [1.269, 7.333, 10.303], [7.487, 4.775, 5.063], [0.604, 3.731, 7.62], [3.409, 4.463, 6.055], [5.507, 8.925, 6.898], [6.265, 3.812, 5.621], [6.158, 3.638, 11.226], [8.73, 2.432, 14.009], [0.049, 7.833, 7.918], [9.248, 4.772, 15.224], [2.859, 7.511, 6.516], [9.793, 4.147, 9.848], [9.984, 9.557, 5.917], [7.722, -0.249, 15.299], [9.77, 0.587, 6.409], [9.352, 3.238, 21.64], [2.359, 8.489, 21.647], [7.603, 9.903, 22.125], [4.103, 0.843, 23.654], [0.67, 4.413, 19.989], [5.715, 7.625, 16.171], [2.289, 8.142, 19.615], [5.854, 1.99, 23.228], [2.47, 6.766, 18.105], [9.673, 9.962, 17.326], [4.108, 8.534, 23.605], [2.664, 7.781, 16.325], [1.163, 6.504, 15.801], [2.356, 5.767, 21.837], [7.605, 6.094, 23.649], [10.761, 1.902, 19.509], [7.604, 4.652, 22.124], [2.355, 3.239, 21.642], [2.472, 4.116, 17.751], [5.857, 3.236, 21.641], [4.104, 9.902, 22.128], [10.722, 2.586, 15.77], [9.354, 8.487, 21.643], [5.08, 8.368, 12.597], [0.606, 6.093, 23.651], [5.853, 0.515, 21.839], [7.605, 0.844, 23.65], [3.889, 1.808, 19.622], [3.829, 0.302, 18.025], [6.011, 6.596, 18.086], [9.353, 1.99, 23.225], [4.106, 3.285, 23.599], [10.7, 0.119, 13.648], [2.357, 7.238, 23.229], [2.355, 0.517, 21.839], [0.604, 0.845, 23.652], [4.106, 6.092, 23.65], [3.878, 4.369, 19.994], [2.028, 9.315, 17.861], [5.682, 3.961, 17.995], [0.604, 9.904, 22.128], [4.105, 4.652, 22.123], [9.311, 3.29, 19.558], [1.947, 9.128, 15.008], [8.982, 7.073, 19.908], [4.225, 5.539, 18.359], [8.08, 5.173, 19.889], [6.852, 8.909, 17.328], [7.916, 2.878, 16.386], [5.855, 7.239, 23.225], [2.355, 1.99, 23.227], [0.604, 8.535, 23.603], [5.685, 8.375, 19.227], [4.193, 7.071, 19.772], [9.092, 6.978, 17.832], [9.354, 0.514, 21.837], [2.21, 3.028, 19.498], [5.853, 8.487, 21.64], [8.6, 8.554, 16.483], [7.596, 8.499, 19.875], [5.855, 5.764, 21.835], [10.979, 7.103, 19.684], [7.602, 8.536, 23.6], [5.788, 0.876, 18.216], [7.605, 3.287, 23.601], [4.055, 9.61, 19.876], [0.602, 3.286, 23.598], [0.604, 4.654, 22.124], [9.355, 7.239, 23.228], [9.355, 5.766, 21.837], [0.803, 9.692, 20.07], [0.547, 0.198, 18.438], [7.637, 2.29, 19.696], [1.892, 3.782, 12.071], [4.392, 8.816, 17.338], [7.473, 6.889, 15.662], [4.829, 8.256, 14.482], [6.314, 1.383, 16.094], [4.025, 1.198, 16.254], [7.741, -0.132, 12.402], [0.591, 5.667, 17.847], [3.089, 3.683, 14.098], [5.729, 2.561, 19.449], [7.65, 5.089, 17.195], [10.362, 6.136, 14.018], [9.532, 4.188, 17.845], [9.846, 8.326, 14.698], [2.38, 2.686, 16.039], [8.806, 0.526, 13.874], [5.159, 4.27, 12.376], [4.147, 6.311, 16.274], [2.085, 1.459, 17.939], [6.726, 7.45, 11.95]]}, "notes_on_the_results": {"known_limit": "Where our DFT code holds a lanthanide's 4f shell in the core, it uses pslibrary's PAW files with an added f projector. That projector was set by agreement with VASP, so a repeat in VASP isn't wholly independent. "}, "run_times": ["melt and quench of 2 cells with the learned potential PET-MAD, 64 runs (165 atoms): 2,145 to 5,283 s each on 4 vCPUs (AMD EPYC, Intel Xeon).", "r²SCAN relaxation in our DFT code, 126 runs (165 atoms): 118 to 1,327 s each on 16 vCPUs (AMD EPYC, Intel Xeon).", "HSE06 single point in our DFT code, 4 runs (165 atoms): 868 to 1,175 s each on 16 vCPUs (AMD EPYC, Intel Xeon)."]}